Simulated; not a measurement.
{"material": "amorphous TiO₂ on monolayer WSe₂", "family": "amorphous insulators on monolayer channels", "design": {"channel": "WSe2", "host": "Ti", "guest": null, "share": 0.5, "nitrogen": 0}, "what": "one periodic stack of amorphous TiO₂ and monolayer WSe₂, with two interfaces", "formula": "Ti41W12H8O86Se24", "method": "A stack is periodic, with one perfect trigonal prismatic sheet of 12 formula units between the two faces of a film of the insulator. The film was melted and quenched alone by the learned potential PET-MAD, with every mass set to 25 u, and four hydrogens on each face, which extra anions balance (two H₂O in an oxide). Restraints kept it within 21 Å, the anions apart, and each hydrogen on an anion near its face. That potential, with D3's dispersion, laid the sheet on the film and set the stack's height. Then r²SCAN+rVV10 relaxed its atoms for up to about eight steps at Γ, and r²SCAN at one other k-point lined up the sheet and the film's middle by the potentials at their atoms. The insulator's edges are medians over 6 cells of the glass alone, which PET-MAD quenched and r²SCAN relaxed. They are from PBE0 with 1/ε∞ of exact exchange, in one snapshot of PET-MAD's zero-point and 300 K vibrations. The sheet is cut from the 2H crystal, as r²SCAN+rVV10 relaxes that. Its edges are the free sheet's in HSE06, each moved as spin–orbit coupling moves r²SCAN's. The code is our DFT code, but for the crystal, the spin–orbit shifts and the glass's ε∞, which are VASP's.", "check_against_measurements": {"summary": "This method failed its check, against 20 barriers for holes by photoemission on MoS₂ and WS₂ of one or more layers. A change of insulator was 1.31 eV off (root mean square), where 0.5 was allowed and predicting no change gives 1.28. The values were 1.0 eV off, and the worst, one each of TiO₂ and ZnO, 2.5 eV. Three changes of channel on silica were 0.95 eV off, against 0.57. Six conduction edges by internal photoemission were from 0.4 eV too low to 1.4 eV too high. These figures are from before hydrogen was tethered to the anions in the melt. The channel's gap, which the barrier for electrons subtracts, is unchecked, as are the density, the permittivity and the bonds.", "properties": {}}, "caveats": ["The barriers rest on the dipoles of the film's faces, which the potential and the assumed amount of hydrogen set, and the standard errors leave that out. The potential feels no long-range field, and nothing keeps a film unpolarised. So a stack's barriers are for the film's middle, between faces whose own can differ by 2 eV. An insulator that is grown on a sheet may meet it quite differently, and its screening of the sheet's gap isn't included.", "A stack has a gap if r²SCAN gives it over 0.3 eV at its one k-point. The others are averaged in, and the mean is unsound if they are the majority.", "By our own rule, a cell is partly crystallised if its cations' strongest Bragg peak is over half a perfect crystal's. Glassy ones have 0.15 to 0.4 of it, and some lie between.", "The hybrid's gaps of these glasses can miss those of real films by about 2 eV either way. Silica's is 9.9 eV against a measured 8.9 (Afanas'ev and Stesmans, 2000).", "The quick quench leaves defects in some films, such as molecules of water, or silicon with under four anions."], "this_stack": {"electron_barrier_ev": -0.462, "hole_barrier_ev": 3.36, "r2scan_gap_at_one_k_point_ev": 0.935}, "mean_of_all_stacks": {"electron_barrier_ev": -0.404, "hole_barrier_ev": 3.302, "percent_with_a_gap": 100.0}, "partly_crystallised": false, "strongest_bragg_peak_of_the_cations": 0.311, "closest_pair_across_without_hydrogen": {"atoms": "Se–O", "angstrom": 2.95}, "hydrogens_on_no_anion": 0, "oxygens_with_two_or_more_hydrogens": 0, "quench_ps": 15.0, "structure_from_learned_potential": {"lattice_angstrom": [[11.424, 0.0, 0.0], [-5.712, 9.894, 0.0], [0.0, 0.0, 24.513]], "sites_fractional": [["W", 0.1927, 0.6864, 0.0676], ["Se", 0.8591, 0.3529, 0.9998], ["Se", 0.8598, 0.3534, 0.1357], ["W", 0.3618, 0.02, 0.067], ["Se", 0.026, 0.6861, 0.9995], ["Se", 0.0259, 0.6869, 0.1355], ["W", 0.1936, 0.1879, 0.0668], ["Se", 0.86, 0.8534, 0.9996], ["Se", 0.8593, 0.8526, 0.1349], ["W", 0.3594, 0.5213, 0.0672], ["Se", 0.026, 0.1864, 0.9995], ["Se", 0.027, 0.1865, 0.135], ["W", 0.5261, 0.8539, 0.0681], ["Se", 0.1924, 0.5199, 0.9994], ["Se", 0.1926, 0.5199, 0.1354], ["W", 0.5267, 0.3537, 0.0672], ["Se", 0.1942, 0.0203, 1.0], ["Se", 0.1943, 0.0198, 0.1331], ["W", 0.6929, 0.6869, 0.0675], ["Se", 0.3603, 0.3546, 0.9992], ["Se", 0.3595, 0.3548, 0.1342], ["W", 0.8594, 0.0196, 0.0676], ["Se", 0.5268, 0.6885, 0.0004], ["Se", 0.526, 0.6867, 0.1356], ["W", 0.6929, 0.1866, 0.0679], ["Se", 0.3601, 0.8524, 0.9995], ["Se", 0.3588, 0.8534, 0.1358], ["W", 0.8594, 0.5196, 0.0677], ["Se", 0.5276, 0.1872, 0.9993], ["Se", 0.5259, 0.1871, 0.1353], ["W", 0.0255, 0.8522, 0.0672], ["Se", 0.6933, 0.5204, 0.9997], ["Se", 0.6926, 0.5201, 0.1354], ["W", 0.0261, 0.3535, 0.0675], ["Se", 0.6929, 0.0198, 0.0], ["Se", 0.6935, 0.0202, 0.1359], ["O", 0.5129, 0.5266, 0.4543], ["Ti", 0.713, 0.0961, 0.3914], ["Ti", 0.6942, 0.1915, 0.527], ["O", 0.4572, 0.6842, 0.6205], ["O", 0.8835, 0.5526, 0.5801], ["Ti", 0.7172, 0.09, 0.6291], ["O", 0.5141, 0.5971, 0.8803], ["O", 0.0228, 0.959, 0.6483], ["O", 0.2538, 0.4444, 0.2687], ["O", 0.6411, 0.9711, 0.5686], ["Ti", 0.8673, 0.0523, 0.7493], ["O", 0.7266, 0.6707, 0.7946], ["O", 0.8067, 0.2848, 0.3556], ["O", 0.1732, 0.5731, 0.3422], ["O", 0.3197, 0.515, 0.802], ["O", 0.3411, 0.0939, 0.3823], ["O", 0.081, 0.9473, 0.5457], ["O", 0.8247, 0.5857, 0.4621], ["Ti", 0.342, 0.3995, 0.4884], ["O", 0.2451, 0.3744, 0.4274], ["O", 0.639, 0.8903, 0.4171], ["O", 0.0523, 0.247, 0.7475], ["Ti", 0.7986, 0.8764, 0.3839], ["O", 0.3906, 0.7954, 0.2962], ["Ti", 0.2328, 0.7575, 0.3435], ["O", 0.8538, 0.2132, 0.5743], ["Ti", 0.935, 0.5332, 0.4963], ["O", 0.2733, 0.9931, 0.4714], ["O", 0.5933, 0.161, 0.4059], ["Ti", 0.025, 0.2976, 0.5474], ["O", 0.6813, 0.8194, 0.326], ["Ti", 0.0563, 0.2087, 0.4177], ["Ti", 0.2623, 0.4594, 0.342], ["O", 0.7782, 0.3545, 0.5028], ["O", 0.3985, 0.4084, 0.6313], ["O", 0.0941, 0.7327, 0.6525], ["Ti", 0.0736, 0.873, 0.692], ["O", 0.1522, 0.9983, 0.7508], ["O", 0.5268, 0.7773, 0.7914], ["O", 0.0358, 0.4627, 0.549], ["O", 0.9504, 0.8515, 0.3612], ["Ti", 0.3505, 0.1018, 0.7503], ["O", 0.3683, 0.7669, 0.7184], ["O", 0.5305, 0.5862, 0.7202], ["O", 0.1757, 0.2424, 0.531], ["O", 0.728, 0.0911, 0.4735], ["Ti", 0.9234, 0.893, 0.5817], ["O", 0.9329, 0.5613, 0.3433], ["O", 0.2489, 0.4743, 0.7018], ["Ti", 0.2301, 0.3385, 0.7776], ["O", 0.3187, 0.5049, 0.5403], ["O", 0.0709, 0.3254, 0.3582], ["Ti", 0.6274, 0.7315, 0.8359], ["O", 0.1004, 0.7007, 0.4999], ["Ti", 0.0287, 0.5568, 0.6168], ["O", 0.6102, 0.003, 0.3352], ["O", 0.2164, 0.6207, 0.6201], ["Ti", 0.5505, 0.943, 0.753], ["O", 0.6699, 0.5067, 0.6669], ["O", 0.3735, 0.7959, 0.5088], ["O", 0.1811, 0.2343, 0.8366], ["O", 0.4392, 0.604, 0.3598], ["O", 0.9715, 0.4366, 0.6723], ["Ti", 0.3917, 0.6174, 0.7404], ["O", 0.3309, 0.1228, 0.584], ["Ti", 0.157, 0.9807, 0.3985], ["O", 0.0764, 0.9312, 0.8794], ["O", 0.5478, 0.3451, 0.4062], ["Ti", 0.0418, 0.8869, 0.287], ["Ti", 0.985, 0.4388, 0.3677], ["O", 0.7083, 0.6631, 0.393], ["O", 0.8135, 0.8494, 0.4601], ["O", 0.3701, 0.3603, 0.3391], ["Ti", 0.4833, 0.7995, 0.5621], ["Ti", 0.5372, 0.5058, 0.3807], ["Ti", 0.7303, 0.9329, 0.4984], ["O", 0.3194, 0.1118, 0.8207], ["O", 0.8747, 0.1505, 0.6768], ["O", 0.8725, 0.9997, 0.5501], ["Ti", 0.5308, 0.8189, 0.3541], ["O", 0.9969, 0.4776, 0.4363], ["Ti", 0.7398, 0.5851, 0.5951], ["Ti", 0.7405, 0.7113, 0.7064], ["O", 0.5974, 0.7641, 0.5184], ["Ti", 0.3444, 0.1958, 0.3182], ["O", 0.746, 0.8667, 0.8776], ["O", 0.7724, 0.75, 0.6327], ["Ti", 0.1295, 0.0532, 0.8239], ["O", 0.3993, 0.9036, 0.6061], ["O", 0.9138, 0.7453, 0.7216], ["O", 0.9515, 0.0119, 0.8029], ["O", 0.2895, 0.9604, 0.6825], ["O", 0.8813, 0.0706, 0.3861], ["O", 0.5169, 0.2169, 0.3037], ["Ti", 0.428, 0.088, 0.6276], ["O", 0.3809, 0.2578, 0.4868], ["Ti", 0.2862, 0.7909, 0.6571], ["O", 0.1085, 0.0818, 0.4415], ["O", 0.99, 0.2503, 0.4733], ["Ti", 0.3152, 0.5106, 0.614], ["O", 0.1535, 0.063, 0.3299], ["Ti", 0.2536, 0.8161, 0.4662], ["O", 0.5183, 0.1251, 0.5077], ["O", 0.3066, 0.1922, 0.2435], ["O", 0.1205, 0.3346, 0.6168], ["Ti", 0.4548, 0.1677, 0.4483], ["O", 0.6207, 0.5184, 0.5426], ["O", 0.3592, 0.8048, 0.3988], ["Ti", 0.8342, 0.6424, 0.3384], ["Ti", 0.488, 0.3983, 0.6868], ["O", 0.601, 0.9905, 0.6824], ["Ti", 0.7127, 0.6482, 0.4821], ["O", 0.7261, 0.0517, 0.7808], ["O", 0.3536, 0.2997, 0.7457], ["O", 0.1751, 0.8443, 0.2918], ["O", 0.4611, 0.0273, 0.7684], ["O", 0.7675, 0.8785, 0.7211], ["O", 0.4691, 0.2167, 0.6858], ["O", 0.8335, 0.7325, 0.5421], ["O", 0.887, 0.7227, 0.2729], ["Ti", 0.2153, 0.106, 0.5239], ["Ti", 0.6442, 0.3078, 0.3528], ["O", 0.6235, 0.1761, 0.6081], ["O", 0.6691, 0.4834, 0.3273], ["Ti", 0.0372, 0.3217, 0.6814], ["O", 0.1455, 0.8084, 0.3987], ["O", 0.0417, 0.9897, 0.2307], ["H", 0.2882, 0.3918, 0.2512], ["H", 0.424, 0.8764, 0.2745], ["H", 0.3787, 0.203, 0.2198], ["H", 0.1262, 0.0762, 0.2304], ["H", 0.1461, 0.9252, 0.8992], ["H", 0.4252, 0.5409, 0.864], ["H", 0.8209, 0.7058, 0.8035], ["H", 0.8283, 0.9362, 0.8594]]}, "structure_after_r2scan": {"lattice_angstrom": [[11.424, 0.0, 0.0], [-5.712, 9.894, 0.0], [0.0, 0.0, 24.513]], "sites_fractional": [["W", 0.2221, 0.7353, 0.0622], ["Se", 0.8891, 0.4016, 0.994], ["Se", 0.8896, 0.4022, 0.1304], ["W", 0.3911, 0.0684, 0.0612], ["Se", 0.0555, 0.7345, 0.9938], ["Se", 0.0552, 0.7357, 0.1304], ["W", 0.2222, 0.2363, 0.0615], ["Se", 0.8883, 0.9016, 0.9939], ["Se", 0.8877, 0.901, 0.1295], ["W", 0.3892, 0.5694, 0.0622], ["Se", 0.055, 0.2348, 0.9934], ["Se", 0.056, 0.2346, 0.1304], ["W", 0.5559, 0.9021, 0.0627], ["Se", 0.2222, 0.5686, 0.994], ["Se", 0.2219, 0.5685, 0.1303], ["W", 0.5556, 0.4019, 0.0617], ["Se", 0.2239, 0.0693, 0.9939], ["Se", 0.2241, 0.0685, 0.1277], ["W", 0.7217, 0.7349, 0.0619], ["Se", 0.3892, 0.403, 0.9937], ["Se", 0.389, 0.4024, 0.1299], ["W", 0.8891, 0.0686, 0.062], ["Se", 0.5555, 0.7366, 0.9945], ["Se", 0.5559, 0.7352, 0.1308], ["W", 0.7227, 0.2355, 0.0623], ["Se", 0.3896, 0.9006, 0.9937], ["Se", 0.3887, 0.9022, 0.1305], ["W", 0.889, 0.5685, 0.0621], ["Se", 0.5572, 0.236, 0.9935], ["Se", 0.5552, 0.2351, 0.1301], ["W", 0.0547, 0.901, 0.0616], ["Se", 0.7224, 0.5686, 0.9936], ["Se", 0.7219, 0.5683, 0.1301], ["W", 0.0557, 0.4012, 0.0621], ["Se", 0.722, 0.0685, 0.9941], ["Se", 0.723, 0.069, 0.1305], ["O", 0.5016, 0.5141, 0.458], ["Ti", 0.7044, 0.0818, 0.3926], ["Ti", 0.6838, 0.1753, 0.5291], ["O", 0.4501, 0.6747, 0.6226], ["O", 0.8792, 0.5457, 0.5816], ["Ti", 0.7106, 0.0772, 0.6313], ["O", 0.5085, 0.5893, 0.8818], ["O", 0.0186, 0.9494, 0.651], ["O", 0.2495, 0.4278, 0.2714], ["O", 0.6347, 0.961, 0.5697], ["Ti", 0.86, 0.0414, 0.7508], ["O", 0.7175, 0.6542, 0.7954], ["O", 0.8008, 0.2529, 0.3544], ["O", 0.1454, 0.5536, 0.3411], ["O", 0.3102, 0.5058, 0.8038], ["O", 0.3433, 0.0868, 0.3834], ["O", 0.0763, 0.9354, 0.5466], ["O", 0.8154, 0.5723, 0.4664], ["Ti", 0.3327, 0.3888, 0.4906], ["O", 0.2311, 0.3645, 0.4311], ["O", 0.6305, 0.8708, 0.4193], ["O", 0.0453, 0.2388, 0.7496], ["Ti", 0.7932, 0.8618, 0.3858], ["O", 0.3832, 0.7646, 0.297], ["Ti", 0.2292, 0.7402, 0.3415], ["O", 0.8467, 0.2003, 0.5769], ["Ti", 0.9271, 0.5187, 0.4972], ["O", 0.266, 0.9783, 0.4706], ["O", 0.5985, 0.1637, 0.4068], ["Ti", 0.0174, 0.286, 0.5498], ["O", 0.6743, 0.8009, 0.3279], ["Ti", 0.047, 0.1946, 0.4209], ["Ti", 0.2487, 0.4407, 0.3439], ["O", 0.7717, 0.3405, 0.5069], ["O", 0.3917, 0.3978, 0.634], ["O", 0.0879, 0.7229, 0.6544], ["Ti", 0.0682, 0.8622, 0.6947], ["O", 0.1492, 0.9854, 0.7539], ["O", 0.52, 0.7665, 0.7923], ["O", 0.028, 0.4509, 0.5504], ["O", 0.9378, 0.8334, 0.3597], ["Ti", 0.3456, 0.0923, 0.7528], ["O", 0.3598, 0.7565, 0.7201], ["O", 0.5221, 0.5763, 0.7226], ["O", 0.1692, 0.2282, 0.5328], ["O", 0.7172, 0.0749, 0.4748], ["Ti", 0.9201, 0.8828, 0.5836], ["O", 0.8471, 0.4888, 0.348], ["O", 0.2406, 0.4651, 0.7031], ["Ti", 0.2222, 0.3286, 0.7804], ["O", 0.3092, 0.4925, 0.5435], ["O", 0.0597, 0.3093, 0.3605], ["Ti", 0.6208, 0.7199, 0.8368], ["O", 0.0951, 0.6845, 0.4974], ["Ti", 0.0225, 0.5467, 0.6187], ["O", 0.596, 0.9836, 0.3382], ["O", 0.2092, 0.6109, 0.6215], ["Ti", 0.5466, 0.9333, 0.7559], ["O", 0.6638, 0.4991, 0.6698], ["O", 0.3691, 0.7876, 0.5097], ["O", 0.1758, 0.225, 0.839], ["O", 0.4227, 0.5863, 0.3633], ["O", 0.9652, 0.4276, 0.6744], ["Ti", 0.3837, 0.6079, 0.7425], ["O", 0.3272, 0.1126, 0.5843], ["Ti", 0.1571, 0.9693, 0.3987], ["O", 0.0704, 0.9181, 0.8792], ["O", 0.5538, 0.3448, 0.4075], ["Ti", 0.0365, 0.8606, 0.2868], ["Ti", 0.9662, 0.4155, 0.367], ["O", 0.6974, 0.6484, 0.3979], ["O", 0.8095, 0.8376, 0.4622], ["O", 0.3494, 0.3377, 0.3464], ["Ti", 0.4761, 0.7889, 0.5636], ["Ti", 0.522, 0.4933, 0.3822], ["Ti", 0.7248, 0.9198, 0.5001], ["O", 0.3173, 0.109, 0.8221], ["O", 0.8685, 0.1401, 0.679], ["O", 0.8672, 0.988, 0.5525], ["Ti", 0.5247, 0.8033, 0.3563], ["O", 0.9785, 0.4575, 0.4351], ["Ti", 0.7346, 0.5767, 0.5977], ["Ti", 0.734, 0.6994, 0.7092], ["O", 0.591, 0.7521, 0.5208], ["Ti", 0.345, 0.187, 0.3183], ["O", 0.7414, 0.8557, 0.8772], ["O", 0.768, 0.7409, 0.6356], ["Ti", 0.1251, 0.0434, 0.8264], ["O", 0.3947, 0.8942, 0.6078], ["O", 0.9081, 0.7348, 0.7239], ["O", 0.9493, 0.0048, 0.8027], ["O", 0.284, 0.951, 0.6831], ["O", 0.8736, 0.0551, 0.3889], ["O", 0.523, 0.2211, 0.3057], ["Ti", 0.4217, 0.0771, 0.6294], ["O", 0.3715, 0.2461, 0.4852], ["Ti", 0.2801, 0.7819, 0.659], ["O", 0.1046, 0.0707, 0.4408], ["O", 0.9784, 0.2332, 0.4767], ["Ti", 0.3083, 0.5002, 0.617], ["O", 0.1568, 0.039, 0.3285], ["Ti", 0.2491, 0.8029, 0.465], ["O", 0.5107, 0.1149, 0.5079], ["O", 0.3012, 0.2019, 0.2462], ["O", 0.1136, 0.3228, 0.6191], ["Ti", 0.4559, 0.165, 0.4476], ["O", 0.6131, 0.5077, 0.5461], ["O", 0.352, 0.7864, 0.3993], ["Ti", 0.8014, 0.6215, 0.3364], ["Ti", 0.4812, 0.3881, 0.6896], ["O", 0.5945, 0.9785, 0.6845], ["Ti", 0.7026, 0.6354, 0.4843], ["O", 0.7202, 0.0433, 0.7833], ["O", 0.3452, 0.2915, 0.7471], ["O", 0.1677, 0.8149, 0.2894], ["O", 0.4547, 0.0164, 0.7699], ["O", 0.7583, 0.867, 0.7236], ["O", 0.4622, 0.2075, 0.6874], ["O", 0.8243, 0.723, 0.5445], ["O", 0.8785, 0.6972, 0.2729], ["Ti", 0.2115, 0.0946, 0.5243], ["Ti", 0.6549, 0.3137, 0.354], ["O", 0.6162, 0.1633, 0.6096], ["O", 0.6292, 0.4857, 0.3223], ["Ti", 0.0305, 0.3122, 0.6835], ["O", 0.1418, 0.7967, 0.3963], ["O", 0.0529, 0.964, 0.2295], ["H", 0.2816, 0.3733, 0.2532], ["H", 0.4068, 0.8157, 0.2634], ["H", 0.362, 0.2167, 0.2161], ["H", 0.1347, 0.0537, 0.2305], ["H", 0.1238, 0.9223, 0.9105], ["H", 0.4167, 0.5346, 0.8678], ["H", 0.8075, 0.678, 0.8073], ["H", 0.8247, 0.9257, 0.86]]}, "definitions": "The barrier for holes is the channel's valence edge less the insulator's, and that for electrons is the insulator's conduction edge less the channel's. By our own rule, the glass's valence edge passes over one filled level for every 20 anions, which in oxides usually puts it 0.2 to 0.7 eV under the highest, and with nitrogen can put it further. Its conduction edge passes over up to as many empty levels that are spread over fewer than ten atoms.", "run_times": ["r²SCAN and HSE06 on the channel in our DFT code, 2 runs (3 to 12 atoms): 24 to 45 s each on 16 vCPUs (AMD EPYC, Intel Xeon).", "melt, quench and vibrations of the glass with PET-MAD, 6 runs (105 atoms): 1,273 to 3,228 s each on 4 vCPUs (AMD EPYC, Intel Xeon).", "r²SCAN relaxation of the glass in our DFT code, 6 runs (105 atoms): 143 to 1,404 s each on 16 vCPUs (AMD EPYC, Intel Xeon).", "levels of the glass in our DFT code, once with HSE06 and twice with dielectric-dependent PBE0, 6 runs (105 atoms): 282 to 732 s each on 16 vCPUs (AMD EPYC).", "melt and quench of the film with PET-MAD, 16 runs (135 atoms): 877 to 2,241 s each on 4 vCPUs (AMD EPYC, Intel Xeon).", "relaxation of the sheet on the film with PET-MAD and D3, 16 runs (171 atoms): 391 to 597 s each on 4 vCPUs (AMD EPYC, Intel Xeon).", "r²SCAN+rVV10 relaxation of the stack in our DFT code, 16 runs (171 atoms): 78 to 307 s each on 16 vCPUs (AMD EPYC, Intel Xeon)."]}